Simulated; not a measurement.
{"material": "amorphous HfSiO₄ on GaN", "family": "amorphous insulators on GaN and silicon carbide", "design": {"channel": "GaN", "host": "Si", "guest": "Hf", "share": 0.5, "nitrogen": 0}, "what": "one periodic stack of amorphous HfSiO₄ and GaN(0001), with two interfaces", "formula": "Ga120Hf19H18N120O85Si19", "method": "Quenched from the melt with the learned potential PET-MAD, and partly relaxed in r²SCAN with the channel's inner planes held. The barriers use this stack's line-up, HSE06 edges for the channel, and dielectric-dependent PBE0 edges for the vibrating glass. The channel is two mirrored halves, whose backs are capped with hydrogen and face each other across a gap.", "check_against_measurements": {"summary": "Barriers for holes were compared with 18 photoemission values from three groups, mostly of simple oxides on GaN. A change of insulator within one group's values was 0.63 eV off, against 1.03 eV for predicting no change, but among the metal oxides alone it was hardly better than predicting no change. Barriers for electrons failed the same check (1.6 eV off, no better than no change), and oxynitrides, the interface's own dipole and the other properties are unchecked.", "properties": {"barrier for holes": {"bar": "missed, with an error in a change of 0.63 eV, where 0.5 was allowed and predicting no change gives 1.03", "least_change_taken_as_resolved": "0.65 eV"}}, "failed": {"barrier for electrons": "an error in a change of 1.63 eV, against a bar of 0.50 and 1.60 for predicting no change"}}, "known_limit": "Against 12 measured cases on GaN and SiC, ten of this method's conduction edges were within about 0.8 eV, as often high as low. MgO's was about 3 eV too low, and that of an oxide of Al and Ti 1.5 eV too high. So a change in the barrier for electrons between insulators was no better than predicting none.", "caveats": ["By our own rule, a cell is partly crystallised if its cations' strongest Bragg peak is over half a perfect crystal's. Glassy ones have 0.15 to 0.4 of it, and some lie between.", "The hybrid's gaps of these glasses can miss those of real films by about 2 eV either way. Silica's is 9.9 eV against a measured 8.9 (Afanas'ev and Stesmans, 2000), and MgO's barriers on GaN are 2.3 eV for holes and 0.1 for electrons, against a measured 1.2 and 2.8 (Supardan and colleagues, 2019)."], "against_photoemission": "This very pair wasn't compared. In the check's HfO₂ on GaN, the barrier for holes is 0.31 eV above the median of 2 series of measurements (whose values span 1.3 eV). In the check's SiO₂ on GaN, the barrier for holes is within 0.1 eV of the median of 2 series of measurements (whose values span 1.2 eV). This design may miss by another amount.", "quench_ps": 13.8, "partly_crystallised": false, "strongest_bragg_peak_of_the_cations": 0.174, "barriers_ev": {"electrons": 2.515, "holes": 1.891}, "r2scan_gap_at_one_k_point_ev": 2.198, "largest_force_left_ev_angstrom": 0.033, "structure_from_learned_potential": {"lattice_angstrom": [[9.567, 5.524, 0.0], [-9.567, 5.524, 0.0], [0.0, 0.0, 46.922]], "sites_fractional": [["Ga", 0.9967, 0.4917, 0.5986], ["Ga", 0.1623, 0.8269, 0.5954], ["Ga", 0.0007, 0.9989, 0.5992], ["Ga", 0.1688, 0.3372, 0.5954], ["Ga", 0.3332, 0.6666, 0.5985], ["Ga", 0.3367, 0.1792, 0.5992], ["Ga", 0.4975, 0.5064, 0.5995], ["Ga", 0.6675, 0.8314, 0.5974], ["Ga", 0.5072, 0.0009, 0.596], ["Ga", 0.6625, 0.3268, 0.5985], ["Ga", 0.8281, 0.661, 0.5993], ["Ga", 0.8344, 0.176, 0.5948], ["N", 0.1648, 0.6633, 0.5837], ["N", 0.3344, 0.0031, 0.5874], ["N", 0.1649, 0.1652, 0.5841], ["N", 0.3351, 0.505, 0.5833], ["N", 0.5003, 0.832, 0.5842], ["N", 0.5002, 0.3408, 0.5848], ["N", 0.6659, 0.6668, 0.5841], ["N", 0.8348, 0.0031, 0.5859], ["N", 0.6637, 0.1658, 0.5816], ["N", 0.8311, 0.4949, 0.5857], ["N", 0.9958, 0.8297, 0.5847], ["N", 0.0053, 0.3367, 0.5814], ["Ga", 0.1664, 0.665, 0.5425], ["Ga", 0.3337, 0.0014, 0.5432], ["Ga", 0.1661, 0.1661, 0.5427], ["Ga", 0.3343, 0.5011, 0.5424], ["Ga", 0.4998, 0.8324, 0.5425], ["Ga", 0.5001, 0.335, 0.5432], ["Ga", 0.6661, 0.6659, 0.5428], ["Ga", 0.8339, 0.0004, 0.5431], ["Ga", 0.6664, 0.1673, 0.5412], ["Ga", 0.8332, 0.499, 0.5435], ["Ga", 0.9983, 0.8324, 0.5428], ["Ga", 0.0013, 0.3348, 0.5413], ["N", 0.0, 0.5, 0.529], ["N", 0.1667, 0.8333, 0.529], ["N", 0.0, 0.0, 0.529], ["N", 0.1667, 0.3333, 0.529], ["N", 0.3333, 0.6667, 0.529], ["N", 0.3333, 0.1667, 0.529], ["N", 0.5, 0.5, 0.529], ["N", 0.6667, 0.8333, 0.529], ["N", 0.5, 0.0, 0.529], ["N", 0.6667, 0.3333, 0.529], ["N", 0.8333, 0.6667, 0.529], ["N", 0.8333, 0.1667, 0.529], ["Ga", 0.0, 0.5, 0.4873], ["Ga", 0.1667, 0.8333, 0.4873], ["Ga", 0.0, 0.0, 0.4873], ["Ga", 0.1667, 0.3333, 0.4873], ["Ga", 0.3333, 0.6667, 0.4873], ["Ga", 0.3333, 0.1667, 0.4873], ["Ga", 0.5, 0.5, 0.4873], ["Ga", 0.6667, 0.8333, 0.4873], ["Ga", 0.5, 0.0, 0.4873], ["Ga", 0.6667, 0.3333, 0.4873], ["Ga", 0.8333, 0.6667, 0.4873], ["Ga", 0.8333, 0.1667, 0.4873], ["N", 0.1667, 0.6667, 0.4736], ["N", 0.3333, 1.0, 0.4736], ["N", 0.1667, 0.1667, 0.4736], ["N", 0.3333, 0.5, 0.4736], ["N", 0.5, 0.8333, 0.4736], ["N", 0.5, 0.3333, 0.4736], ["N", 0.6667, 0.6667, 0.4736], ["N", 0.8333, 1.0, 0.4736], ["N", 0.6667, 0.1667, 0.4736], ["N", 0.8333, 0.5, 0.4736], ["N", 0.0, 0.8333, 0.4736], ["N", 1.0, 0.3333, 0.4736], ["Ga", 0.1667, 0.6667, 0.4319], ["Ga", 0.3333, 1.0, 0.4319], ["Ga", 0.1667, 0.1667, 0.4319], ["Ga", 0.3333, 0.5, 0.4319], ["Ga", 0.5, 0.8333, 0.4319], ["Ga", 0.5, 0.3333, 0.4319], ["Ga", 0.6667, 0.6667, 0.4319], ["Ga", 0.8333, 1.0, 0.4319], ["Ga", 0.6667, 0.1667, 0.4319], ["Ga", 0.8333, 0.5, 0.4319], ["Ga", 0.0, 0.8333, 0.4319], ["Ga", 1.0, 0.3333, 0.4319], ["N", 0.0, 0.5, 0.4183], ["N", 0.1667, 0.8333, 0.4183], ["N", 0.0, 0.0, 0.4183], ["N", 0.1667, 0.3333, 0.4183], ["N", 0.3333, 0.6667, 0.4183], ["N", 0.3333, 0.1667, 0.4183], ["N", 0.5, 0.5, 0.4183], ["N", 0.6667, 0.8333, 0.4183], ["N", 0.5, 0.0, 0.4183], ["N", 0.6667, 0.3333, 0.4183], ["N", 0.8333, 0.6667, 0.4183], ["N", 0.8333, 0.1667, 0.4183], ["Ga", 0.0, 0.5, 0.3766], ["Ga", 0.1667, 0.8333, 0.3766], ["Ga", 0.0, 0.0, 0.3766], ["Ga", 0.1667, 0.3333, 0.3766], ["Ga", 0.3333, 0.6667, 0.3766], ["Ga", 0.3333, 0.1667, 0.3766], ["Ga", 0.5, 0.5, 0.3766], ["Ga", 0.6667, 0.8333, 0.3766], ["Ga", 0.5, 0.0, 0.3766], ["Ga", 0.6667, 0.3333, 0.3766], ["Ga", 0.8333, 0.6667, 0.3766], ["Ga", 0.8333, 0.1667, 0.3766], ["N", 0.1667, 0.6667, 0.3629], ["N", 0.3333, 1.0, 0.3629], ["N", 0.1667, 0.1667, 0.3629], ["N", 0.3333, 0.5, 0.3629], ["N", 0.5, 0.8333, 0.3629], ["N", 0.5, 0.3333, 0.3629], ["N", 0.6667, 0.6667, 0.3629], ["N", 0.8333, 1.0, 0.3629], ["N", 0.6667, 0.1667, 0.3629], ["N", 0.8333, 0.5, 0.3629], ["N", 0.0, 0.8333, 0.3629], ["N", 1.0, 0.3333, 0.3629], ["H", 0.3333, 1.0, 0.3412], ["H", 0.1667, 0.1667, 0.3412], ["H", 0.3333, 0.5, 0.3412], ["H", 0.5, 0.8333, 0.3412], ["H", 0.6667, 0.6667, 0.3412], ["H", 0.6667, 0.1667, 0.3412], ["H", 0.8333, 0.5, 0.3412], ["H", 0.0, 0.8333, 0.3412], ["H", 1.0, 0.3333, 0.3412], ["Ga", 0.997, 0.499, 0.005], ["Ga", 0.1672, 0.8331, 0.9993], ["Ga", 0.0005, 0.0019, 0.9996], ["Ga", 0.165, 0.3356, 0.0009], ["Ga", 0.3335, 0.6642, 0.0004], ["Ga", 0.3284, 0.1729, 0.998], ["Ga", 0.5059, 0.5067, 0.9968], ["Ga", 0.6662, 0.8337, 0.9965], ["Ga", 0.5003, 0.0013, 0.0001], ["Ga", 0.6621, 0.3341, 0.0038], ["Ga", 0.8382, 0.6665, 0.9973], ["Ga", 0.8325, 0.1691, 0.0017], ["N", 0.1675, 0.6679, 0.014], ["N", 0.3324, 0.0046, 0.0116], ["N", 0.1651, 0.1679, 0.0145], ["N", 0.3365, 0.4991, 0.0135], ["N", 0.5012, 0.8341, 0.0129], ["N", 0.4943, 0.3355, 0.0129], ["N", 0.6736, 0.6728, 0.012], ["N", 0.8307, 0.9999, 0.0123], ["N", 0.6633, 0.1645, 0.0151], ["N", 0.8307, 0.5025, 0.0158], ["N", 0.0029, 0.8357, 0.0128], ["N", 0.9983, 0.3322, 0.0156], ["Ga", 0.1679, 0.6679, 0.0557], ["Ga", 0.3331, 0.0013, 0.0544], ["Ga", 0.1666, 0.1665, 0.0553], ["Ga", 0.3345, 0.4996, 0.0549], ["Ga", 0.5013, 0.8335, 0.0547], ["Ga", 0.4977, 0.3339, 0.0548], ["Ga", 0.668, 0.6677, 0.0539], ["Ga", 0.8326, 0.999, 0.0546], ["Ga", 0.6661, 0.1658, 0.0561], ["Ga", 0.8326, 0.5015, 0.0563], ["Ga", 1.0, 0.8332, 0.0545], ["Ga", 0.0001, 0.3324, 0.0564], ["N", 0.0, 0.5, 0.069], ["N", 0.1667, 0.8333, 0.069], ["N", 0.0, 0.0, 0.069], ["N", 0.1667, 0.3333, 0.069], ["N", 0.3333, 0.6667, 0.069], ["N", 0.3333, 0.1667, 0.069], ["N", 0.5, 0.5, 0.069], ["N", 0.6667, 0.8333, 0.069], ["N", 0.5, 0.0, 0.069], ["N", 0.6667, 0.3333, 0.069], ["N", 0.8333, 0.6667, 0.069], ["N", 0.8333, 0.1667, 0.069], ["Ga", 0.0, 0.5, 0.1107], ["Ga", 0.1667, 0.8333, 0.1107], ["Ga", 0.0, 0.0, 0.1107], ["Ga", 0.1667, 0.3333, 0.1107], ["Ga", 0.3333, 0.6667, 0.1107], ["Ga", 0.3333, 0.1667, 0.1107], ["Ga", 0.5, 0.5, 0.1107], ["Ga", 0.6667, 0.8333, 0.1107], ["Ga", 0.5, 0.0, 0.1107], ["Ga", 0.6667, 0.3333, 0.1107], ["Ga", 0.8333, 0.6667, 0.1107], ["Ga", 0.8333, 0.1667, 0.1107], ["N", 0.1667, 0.6667, 0.1243], ["N", 0.3333, 1.0, 0.1243], ["N", 0.1667, 0.1667, 0.1243], ["N", 0.3333, 0.5, 0.1243], ["N", 0.5, 0.8333, 0.1243], ["N", 0.5, 0.3333, 0.1243], ["N", 0.6667, 0.6667, 0.1243], ["N", 0.8333, 1.0, 0.1243], ["N", 0.6667, 0.1667, 0.1243], ["N", 0.8333, 0.5, 0.1243], ["N", 0.0, 0.8333, 0.1243], ["N", 1.0, 0.3333, 0.1243], ["Ga", 0.1667, 0.6667, 0.1661], ["Ga", 0.3333, 1.0, 0.1661], ["Ga", 0.1667, 0.1667, 0.1661], ["Ga", 0.3333, 0.5, 0.1661], ["Ga", 0.5, 0.8333, 0.1661], ["Ga", 0.5, 0.3333, 0.1661], ["Ga", 0.6667, 0.6667, 0.1661], ["Ga", 0.8333, 1.0, 0.1661], ["Ga", 0.6667, 0.1667, 0.1661], ["Ga", 0.8333, 0.5, 0.1661], ["Ga", 0.0, 0.8333, 0.1661], ["Ga", 1.0, 0.3333, 0.1661], ["N", 0.0, 0.5, 0.1797], ["N", 0.1667, 0.8333, 0.1797], ["N", 0.0, 0.0, 0.1797], ["N", 0.1667, 0.3333, 0.1797], ["N", 0.3333, 0.6667, 0.1797], ["N", 0.3333, 0.1667, 0.1797], ["N", 0.5, 0.5, 0.1797], ["N", 0.6667, 0.8333, 0.1797], ["N", 0.5, 0.0, 0.1797], ["N", 0.6667, 0.3333, 0.1797], ["N", 0.8333, 0.6667, 0.1797], ["N", 0.8333, 0.1667, 0.1797], ["Ga", 0.0, 0.5, 0.2214], ["Ga", 0.1667, 0.8333, 0.2214], ["Ga", 0.0, 0.0, 0.2214], ["Ga", 0.1667, 0.3333, 0.2214], ["Ga", 0.3333, 0.6667, 0.2214], ["Ga", 0.3333, 0.1667, 0.2214], ["Ga", 0.5, 0.5, 0.2214], ["Ga", 0.6667, 0.8333, 0.2214], ["Ga", 0.5, 0.0, 0.2214], ["Ga", 0.6667, 0.3333, 0.2214], ["Ga", 0.8333, 0.6667, 0.2214], ["Ga", 0.8333, 0.1667, 0.2214], ["N", 0.1667, 0.6667, 0.235], ["N", 0.3333, 1.0, 0.235], ["N", 0.1667, 0.1667, 0.235], ["N", 0.3333, 0.5, 0.235], ["N", 0.5, 0.8333, 0.235], ["N", 0.5, 0.3333, 0.235], ["N", 0.6667, 0.6667, 0.235], ["N", 0.8333, 1.0, 0.235], ["N", 0.6667, 0.1667, 0.235], ["N", 0.8333, 0.5, 0.235], ["N", 0.0, 0.8333, 0.235], ["N", 1.0, 0.3333, 0.235], ["H", 0.3333, 1.0, 0.2568], ["H", 0.1667, 0.1667, 0.2568], ["H", 0.3333, 0.5, 0.2568], ["H", 0.5, 0.8333, 0.2568], ["H", 0.6667, 0.6667, 0.2568], ["H", 0.6667, 0.1667, 0.2568], ["H", 0.8333, 0.5, 0.2568], ["H", 0.0, 0.8333, 0.2568], ["H", 1.0, 0.3333, 0.2568], ["O", 0.6617, 0.8231, 0.6374], ["O", 0.3947, 0.035, 0.6642], ["O", 0.331, 0.2709, 0.7099], ["Hf", 0.9463, 0.0022, 0.6781], ["O", 0.8343, 0.4099, 0.922], ["O", 0.6777, 0.3352, 0.9655], ["Si", 0.5539, 0.1345, 0.6549], ["Hf", 0.3489, 0.1886, 0.9127], ["O", 0.0903, 0.2124, 0.6763], ["Si", 0.6559, 0.9451, 0.6558], ["O", 0.5327, 0.6361, 0.7038], ["O", 0.8977, 0.6744, 0.9605], ["Hf", 0.6967, 0.0239, 0.9308], ["Hf", 0.5519, 0.4006, 0.7169], ["O", 0.345, 0.6455, 0.9628], ["O", 0.1867, 0.6835, 0.6838], ["O", 0.7083, 0.6235, 0.8968], ["Hf", 0.6057, 0.6706, 0.9275], ["Si", 0.3701, 0.9993, 0.752], ["Si", 0.6399, 0.8985, 0.8676], ["O", 0.2927, 0.1876, 0.6383], ["O", 0.2231, 0.9696, 0.739], ["O", 0.4853, 0.0276, 0.7275], ["Hf", 0.3353, 0.8464, 0.8343], ["O", 0.7336, 0.4088, 0.8734], ["Hf", 0.6278, 0.4974, 0.7931], ["O", 0.4922, 0.9904, 0.96], ["O", 0.6699, 0.8488, 0.956], ["O", 0.5529, 0.8821, 0.6822], ["O", 0.0474, 0.7363, 0.8998], ["O", 0.9501, 0.3809, 0.6919], ["Si", 0.6862, 0.3168, 0.9028], ["O", 0.1182, 0.9902, 0.6913], ["Hf", 0.0996, 0.5136, 0.7153], ["O", 0.295, 0.6739, 0.8105], ["O", 0.2408, 0.1062, 0.8174], ["O", 0.0856, 0.7287, 0.7887], ["O", 0.4115, 0.1384, 0.7709], ["O", 0.1516, 0.8027, 0.6366], ["O", 0.1781, 0.2256, 0.7643], ["O", 0.0143, 0.974, 0.6385], ["O", 0.1333, 0.309, 0.9627], ["O", 0.8836, 0.1023, 0.917], ["O", 0.1989, 0.8111, 0.9589], ["O", 0.0688, 0.3365, 0.8655], ["Si", 0.3493, 0.9064, 0.9407], ["Si", 0.3975, 0.1515, 0.8053], ["Hf", 0.9736, 0.1434, 0.8796], ["O", 0.6411, 0.2951, 0.729], ["O", 0.1717, 0.885, 0.8513], ["O", 0.549, 0.3223, 0.9124], ["Si", 0.5423, 0.6204, 0.8368], ["O", 0.3246, 0.7001, 0.6375], ["Hf", 0.2059, 0.995, 0.6556], ["O", 0.8059, 0.1923, 0.9617], ["O", 0.9678, 0.4683, 0.9661], ["O", 0.9014, 0.6598, 0.8543], ["O", 0.6496, 0.1759, 0.6828], ["O", 0.4293, 0.0396, 0.8207], ["O", 0.9651, 0.0623, 0.7231], ["O", 0.0186, 0.0272, 0.9611], ["Hf", 0.1749, 0.1157, 0.7305], ["Si", 0.8177, 0.344, 0.9545], ["O", 0.0463, 0.5251, 0.6381], ["O", 0.82, 0.5402, 0.7851], ["Si", 0.3132, 0.6397, 0.9293], ["O", 0.3157, 0.1483, 0.8714], ["O", 0.5784, 0.2537, 0.6329], ["O", 0.305, 0.6772, 0.7321], ["O", 0.7833, 0.6294, 0.6367], ["Hf", 0.9886, 0.3091, 0.6573], ["O", 0.0278, 0.6029, 0.7437], ["Si", 0.8402, 0.06, 0.7438], ["O", 0.7613, 0.1309, 0.7275], ["Si", 0.0854, 0.2954, 0.7738], ["O", 0.7275, 0.5693, 0.7025], ["O", 0.7895, 0.8143, 0.6893], ["O", 0.5516, 0.6213, 0.8025], ["O", 0.2542, 0.4886, 0.6875], ["O", 0.1209, 0.3742, 0.8046], ["O", 0.4131, 0.5921, 0.9133], ["Hf", 0.2208, 0.6772, 0.7718], ["O", 0.8959, 0.7506, 0.7509], ["O", 0.1583, 0.1872, 0.9143], ["O", 0.6382, 0.8643, 0.9016], ["O", 0.1697, 0.3623, 0.6339], ["O", 0.9227, 0.1653, 0.7704], ["Si", 0.1362, 0.1772, 0.9492], ["O", 0.6388, 0.772, 0.8501], ["Hf", 0.653, 0.6165, 0.6655], ["Si", 0.746, 0.5621, 0.8691], ["O", 0.0464, 0.0359, 0.8587], ["O", 0.3245, 0.0086, 0.9209], ["O", 0.8488, 0.2688, 0.6278], ["O", 0.6372, 0.5425, 0.8428], ["O", 0.557, 0.5456, 0.9594], ["O", 0.3825, 0.5352, 0.8479], ["O", 0.5059, 0.3145, 0.8093], ["Si", 0.6365, 0.1559, 0.7174], ["O", 0.8168, 0.0693, 0.6626], ["O", 0.1505, 0.5676, 0.9221], ["O", 0.3586, 0.876, 0.7722], ["O", 0.5147, 0.4059, 0.675], ["O", 0.1516, 0.6552, 0.8546], ["O", 0.5858, 0.0214, 0.6355], ["Si", 0.1751, 0.6738, 0.6494], ["O", 0.3756, 0.8063, 0.92], ["O", 0.2949, 0.1934, 0.9582], ["O", 0.783, 0.0419, 0.8612], ["O", 0.4902, 0.8845, 0.8582], ["O", 0.734, 0.8951, 0.7478], ["O", 0.4672, 0.5248, 0.6381], ["Hf", 0.398, 0.6971, 0.6953], ["Si", 0.0596, 0.7263, 0.8662], ["Hf", 0.1894, 0.4885, 0.84], ["O", 0.593, 0.5279, 0.7518], ["Hf", 0.023, 0.6392, 0.9364], ["O", 0.6597, 0.1596, 0.907], ["Si", 0.9512, 0.6588, 0.7671], ["Hf", 0.3082, 0.357, 0.6654], ["O", 0.1172, 0.424, 0.7516], ["Si", 0.1923, 0.0509, 0.85], ["Hf", 0.728, 0.7254, 0.7296]]}, "structure_after_r2scan": {"lattice_angstrom": [[9.567, 5.524, 0.0], [-9.567, 5.524, 0.0], [0.0, 0.0, 46.922]], "sites_fractional": [["Ga", 0.9964, 0.4907, 0.5988], ["Ga", 0.1618, 0.8257, 0.5955], ["Ga", 0.0001, 0.9975, 0.5991], ["Ga", 0.1678, 0.3358, 0.5956], ["Ga", 0.3328, 0.6653, 0.5988], ["Ga", 0.3357, 0.1778, 0.5994], ["Ga", 0.4972, 0.5055, 0.5997], ["Ga", 0.667, 0.8302, 0.5977], ["Ga", 0.5066, 0.9997, 0.5961], ["Ga", 0.6615, 0.3252, 0.5988], ["Ga", 0.8278, 0.6598, 0.5996], ["Ga", 0.8339, 0.1744, 0.5951], ["N", 0.1646, 0.6623, 0.5839], ["N", 0.3339, 0.002, 0.5875], ["N", 0.1645, 0.1643, 0.5842], ["N", 0.3344, 0.5038, 0.5835], ["N", 0.4997, 0.8308, 0.5844], ["N", 0.4997, 0.3395, 0.585], ["N", 0.6659, 0.666, 0.5842], ["N", 0.8342, 0.0018, 0.5858], ["N", 0.6633, 0.1647, 0.5818], ["N", 0.8305, 0.4936, 0.5859], ["N", 0.9956, 0.8286, 0.5847], ["N", 0.0045, 0.3359, 0.5816], ["Ga", 0.1664, 0.6648, 0.5426], ["Ga", 0.3338, 0.0014, 0.5433], ["Ga", 0.1661, 0.1662, 0.5428], ["Ga", 0.3342, 0.501, 0.5425], ["Ga", 0.4997, 0.8322, 0.5426], ["Ga", 0.5001, 0.335, 0.5433], ["Ga", 0.6661, 0.6658, 0.5429], ["Ga", 0.8338, 0.0003, 0.5431], ["Ga", 0.6664, 0.1673, 0.5414], ["Ga", 0.8331, 0.4989, 0.5436], ["Ga", 0.9982, 0.8323, 0.5429], ["Ga", 0.0013, 0.3347, 0.5414], ["N", 0.0, 0.5, 0.529], ["N", 0.1667, 0.8333, 0.529], ["N", 0.0, 0.0, 0.529], ["N", 0.1667, 0.3333, 0.529], ["N", 0.3333, 0.6667, 0.529], ["N", 0.3333, 0.1667, 0.529], ["N", 0.5, 0.5, 0.529], ["N", 0.6667, 0.8333, 0.529], ["N", 0.5, 0.0, 0.529], ["N", 0.6667, 0.3333, 0.529], ["N", 0.8333, 0.6667, 0.529], ["N", 0.8333, 0.1667, 0.529], ["Ga", 0.0, 0.5, 0.4873], ["Ga", 0.1667, 0.8333, 0.4873], ["Ga", 0.0, 0.0, 0.4873], ["Ga", 0.1667, 0.3333, 0.4873], ["Ga", 0.3333, 0.6667, 0.4873], ["Ga", 0.3333, 0.1667, 0.4873], ["Ga", 0.5, 0.5, 0.4873], ["Ga", 0.6667, 0.8333, 0.4873], ["Ga", 0.5, 0.0, 0.4873], ["Ga", 0.6667, 0.3333, 0.4873], ["Ga", 0.8333, 0.6667, 0.4873], ["Ga", 0.8333, 0.1667, 0.4873], ["N", 0.1667, 0.6667, 0.4736], ["N", 0.3333, 1.0, 0.4736], ["N", 0.1667, 0.1667, 0.4736], ["N", 0.3333, 0.5, 0.4736], ["N", 0.5, 0.8333, 0.4736], ["N", 0.5, 0.3333, 0.4736], ["N", 0.6667, 0.6667, 0.4736], ["N", 0.8333, 1.0, 0.4736], ["N", 0.6667, 0.1667, 0.4736], ["N", 0.8333, 0.5, 0.4736], ["N", 0.0, 0.8333, 0.4736], ["N", 1.0, 0.3333, 0.4736], ["Ga", 0.1667, 0.6667, 0.4319], ["Ga", 0.3333, 1.0, 0.4319], ["Ga", 0.1667, 0.1667, 0.4319], ["Ga", 0.3333, 0.5, 0.4319], ["Ga", 0.5, 0.8333, 0.4319], ["Ga", 0.5, 0.3333, 0.4319], ["Ga", 0.6667, 0.6667, 0.4319], ["Ga", 0.8333, 1.0, 0.4319], ["Ga", 0.6667, 0.1667, 0.4319], ["Ga", 0.8333, 0.5, 0.4319], ["Ga", 0.0, 0.8333, 0.4319], ["Ga", 1.0, 0.3333, 0.4319], ["N", 0.0, 0.5, 0.4183], ["N", 0.1667, 0.8333, 0.4183], ["N", 0.0, 0.0, 0.4183], ["N", 0.1667, 0.3333, 0.4183], ["N", 0.3333, 0.6667, 0.4183], ["N", 0.3333, 0.1667, 0.4183], ["N", 0.5, 0.5, 0.4183], ["N", 0.6667, 0.8333, 0.4183], ["N", 0.5, 0.0, 0.4183], ["N", 0.6667, 0.3333, 0.4183], ["N", 0.8333, 0.6667, 0.4183], ["N", 0.8333, 0.1667, 0.4183], ["Ga", 0.0, 0.5, 0.3766], ["Ga", 0.1667, 0.8333, 0.3766], ["Ga", 0.0, 0.0, 0.3766], ["Ga", 0.1667, 0.3333, 0.3766], ["Ga", 0.3333, 0.6667, 0.3766], ["Ga", 0.3333, 0.1667, 0.3766], ["Ga", 0.5, 0.5, 0.3766], ["Ga", 0.6667, 0.8333, 0.3766], ["Ga", 0.5, 0.0, 0.3766], ["Ga", 0.6667, 0.3333, 0.3766], ["Ga", 0.8333, 0.6667, 0.3766], ["Ga", 0.8333, 0.1667, 0.3766], ["N", 0.1667, 0.6667, 0.3629], ["N", 0.3333, 1.0, 0.3629], ["N", 0.1667, 0.1667, 0.3629], ["N", 0.3333, 0.5, 0.3629], ["N", 0.5, 0.8333, 0.3629], ["N", 0.5, 0.3333, 0.3629], ["N", 0.6667, 0.6667, 0.3629], ["N", 0.8333, 1.0, 0.3629], ["N", 0.6667, 0.1667, 0.3629], ["N", 0.8333, 0.5, 0.3629], ["N", 0.0, 0.8333, 0.3629], ["N", 1.0, 0.3333, 0.3629], ["H", 0.3333, 1.0, 0.3412], ["H", 0.1667, 0.1667, 0.3412], ["H", 0.3333, 0.5, 0.3412], ["H", 0.5, 0.8333, 0.3412], ["H", 0.6667, 0.6667, 0.3412], ["H", 0.6667, 0.1667, 0.3412], ["H", 0.8333, 0.5, 0.3412], ["H", 0.0, 0.8333, 0.3412], ["H", 1.0, 0.3333, 0.3412], ["Ga", 0.9977, 0.4977, 0.005], ["Ga", 0.1691, 0.8326, 0.9995], ["Ga", 0.0019, 0.0008, 0.9999], ["Ga", 0.1664, 0.3344, 0.0008], ["Ga", 0.3353, 0.6633, 0.0007], ["Ga", 0.3301, 0.1719, 0.9981], ["Ga", 0.5076, 0.5063, 0.997], ["Ga", 0.6675, 0.8324, 0.9969], ["Ga", 0.5018, 0.0003, 0.0004], ["Ga", 0.6639, 0.3334, 0.0035], ["Ga", 0.84, 0.666, 0.9975], ["Ga", 0.8336, 0.1679, 0.0018], ["N", 0.1685, 0.6668, 0.0139], ["N", 0.334, 0.004, 0.0117], ["N", 0.167, 0.1672, 0.0146], ["N", 0.3376, 0.4978, 0.0136], ["N", 0.5025, 0.8334, 0.0132], ["N", 0.4964, 0.3349, 0.0128], ["N", 0.6751, 0.672, 0.0123], ["N", 0.8324, 0.9995, 0.0125], ["N", 0.665, 0.164, 0.0151], ["N", 0.832, 0.5015, 0.0157], ["N", 0.0047, 0.8351, 0.0129], ["N", 0.9999, 0.3313, 0.0155], ["Ga", 0.1679, 0.6676, 0.0556], ["Ga", 0.3333, 0.0013, 0.0545], ["Ga", 0.1669, 0.1666, 0.0553], ["Ga", 0.3345, 0.4992, 0.0549], ["Ga", 0.5014, 0.8335, 0.0548], ["Ga", 0.4981, 0.3339, 0.0548], ["Ga", 0.6682, 0.6677, 0.054], ["Ga", 0.8327, 0.9989, 0.0547], ["Ga", 0.6662, 0.1659, 0.056], ["Ga", 0.8327, 0.5013, 0.0563], ["Ga", 0.0002, 0.8331, 0.0546], ["Ga", 0.0003, 0.3323, 0.0564], ["N", 0.0, 0.5, 0.069], ["N", 0.1667, 0.8333, 0.069], ["N", 0.0, 0.0, 0.069], ["N", 0.1667, 0.3333, 0.069], ["N", 0.3333, 0.6667, 0.069], ["N", 0.3333, 0.1667, 0.069], ["N", 0.5, 0.5, 0.069], ["N", 0.6667, 0.8333, 0.069], ["N", 0.5, 0.0, 0.069], ["N", 0.6667, 0.3333, 0.069], ["N", 0.8333, 0.6667, 0.069], ["N", 0.8333, 0.1667, 0.069], ["Ga", 0.0, 0.5, 0.1107], ["Ga", 0.1667, 0.8333, 0.1107], ["Ga", 0.0, 0.0, 0.1107], ["Ga", 0.1667, 0.3333, 0.1107], ["Ga", 0.3333, 0.6667, 0.1107], ["Ga", 0.3333, 0.1667, 0.1107], ["Ga", 0.5, 0.5, 0.1107], ["Ga", 0.6667, 0.8333, 0.1107], ["Ga", 0.5, 0.0, 0.1107], ["Ga", 0.6667, 0.3333, 0.1107], ["Ga", 0.8333, 0.6667, 0.1107], ["Ga", 0.8333, 0.1667, 0.1107], ["N", 0.1667, 0.6667, 0.1243], ["N", 0.3333, 1.0, 0.1243], ["N", 0.1667, 0.1667, 0.1243], ["N", 0.3333, 0.5, 0.1243], ["N", 0.5, 0.8333, 0.1243], ["N", 0.5, 0.3333, 0.1243], ["N", 0.6667, 0.6667, 0.1243], ["N", 0.8333, 1.0, 0.1243], ["N", 0.6667, 0.1667, 0.1243], ["N", 0.8333, 0.5, 0.1243], ["N", 0.0, 0.8333, 0.1243], ["N", 1.0, 0.3333, 0.1243], ["Ga", 0.1667, 0.6667, 0.1661], ["Ga", 0.3333, 1.0, 0.1661], ["Ga", 0.1667, 0.1667, 0.1661], ["Ga", 0.3333, 0.5, 0.1661], ["Ga", 0.5, 0.8333, 0.1661], ["Ga", 0.5, 0.3333, 0.1661], ["Ga", 0.6667, 0.6667, 0.1661], ["Ga", 0.8333, 1.0, 0.1661], ["Ga", 0.6667, 0.1667, 0.1661], ["Ga", 0.8333, 0.5, 0.1661], ["Ga", 0.0, 0.8333, 0.1661], ["Ga", 1.0, 0.3333, 0.1661], ["N", 0.0, 0.5, 0.1797], ["N", 0.1667, 0.8333, 0.1797], ["N", 0.0, 0.0, 0.1797], ["N", 0.1667, 0.3333, 0.1797], ["N", 0.3333, 0.6667, 0.1797], ["N", 0.3333, 0.1667, 0.1797], ["N", 0.5, 0.5, 0.1797], ["N", 0.6667, 0.8333, 0.1797], ["N", 0.5, 0.0, 0.1797], ["N", 0.6667, 0.3333, 0.1797], ["N", 0.8333, 0.6667, 0.1797], ["N", 0.8333, 0.1667, 0.1797], ["Ga", 0.0, 0.5, 0.2214], ["Ga", 0.1667, 0.8333, 0.2214], ["Ga", 0.0, 0.0, 0.2214], ["Ga", 0.1667, 0.3333, 0.2214], ["Ga", 0.3333, 0.6667, 0.2214], ["Ga", 0.3333, 0.1667, 0.2214], ["Ga", 0.5, 0.5, 0.2214], ["Ga", 0.6667, 0.8333, 0.2214], ["Ga", 0.5, 0.0, 0.2214], ["Ga", 0.6667, 0.3333, 0.2214], ["Ga", 0.8333, 0.6667, 0.2214], ["Ga", 0.8333, 0.1667, 0.2214], ["N", 0.1667, 0.6667, 0.235], ["N", 0.3333, 1.0, 0.235], ["N", 0.1667, 0.1667, 0.235], ["N", 0.3333, 0.5, 0.235], ["N", 0.5, 0.8333, 0.235], ["N", 0.5, 0.3333, 0.235], ["N", 0.6667, 0.6667, 0.235], ["N", 0.8333, 1.0, 0.235], ["N", 0.6667, 0.1667, 0.235], ["N", 0.8333, 0.5, 0.235], ["N", 0.0, 0.8333, 0.235], ["N", 1.0, 0.3333, 0.235], ["H", 0.3333, 1.0, 0.2568], ["H", 0.1667, 0.1667, 0.2568], ["H", 0.3333, 0.5, 0.2568], ["H", 0.5, 0.8333, 0.2568], ["H", 0.6667, 0.6667, 0.2568], ["H", 0.6667, 0.1667, 0.2568], ["H", 0.8333, 0.5, 0.2568], ["H", 0.0, 0.8333, 0.2568], ["H", 1.0, 0.3333, 0.2568], ["O", 0.6599, 0.8209, 0.6376], ["O", 0.3915, 0.0335, 0.6644], ["O", 0.328, 0.2698, 0.7092], ["Hf", 0.9414, 0.9967, 0.6781], ["O", 0.8366, 0.4021, 0.9215], ["O", 0.6817, 0.3326, 0.9654], ["Si", 0.5513, 0.1315, 0.6551], ["Hf", 0.3523, 0.1843, 0.9126], ["O", 0.0883, 0.2073, 0.6766], ["Si", 0.6519, 0.9413, 0.6561], ["O", 0.5282, 0.6301, 0.7042], ["O", 0.9021, 0.6721, 0.961], ["Hf", 0.7009, 0.0185, 0.9308], ["Hf", 0.5479, 0.3972, 0.7168], ["O", 0.3524, 0.645, 0.9634], ["O", 0.1821, 0.6802, 0.6839], ["O", 0.7142, 0.616, 0.897], ["Hf", 0.6131, 0.6675, 0.9277], ["Si", 0.3642, 0.9938, 0.752], ["Si", 0.6493, 0.8938, 0.8678], ["O", 0.2911, 0.1851, 0.6384], ["O", 0.2185, 0.9728, 0.7399], ["O", 0.4768, 0.0206, 0.727], ["Hf", 0.342, 0.84, 0.8354], ["O", 0.7358, 0.3999, 0.873], ["Hf", 0.6233, 0.4857, 0.793], ["O", 0.4954, 0.9879, 0.9604], ["O", 0.6741, 0.8456, 0.9565], ["O", 0.5494, 0.8767, 0.6826], ["O", 0.0529, 0.7326, 0.9002], ["O", 0.9475, 0.3742, 0.6927], ["Si", 0.6886, 0.3087, 0.9024], ["O", 0.1143, 0.9854, 0.6912], ["Hf", 0.0944, 0.5126, 0.7155], ["O", 0.2979, 0.6704, 0.8107], ["O", 0.24, 0.0937, 0.8176], ["O", 0.0768, 0.7113, 0.7892], ["O", 0.4153, 0.1316, 0.7718], ["O", 0.1504, 0.8009, 0.6367], ["O", 0.1778, 0.2287, 0.7631], ["O", 0.0122, 0.9718, 0.6384], ["O", 0.137, 0.3053, 0.9625], ["O", 0.8884, 0.0976, 0.9176], ["O", 0.2042, 0.8094, 0.9592], ["O", 0.0798, 0.3325, 0.8663], ["Si", 0.3543, 0.9038, 0.9409], ["Si", 0.3981, 0.1419, 0.806], ["Hf", 0.9828, 0.1393, 0.8807], ["O", 0.6328, 0.2882, 0.7292], ["O", 0.177, 0.8778, 0.8522], ["O", 0.5525, 0.3157, 0.9125], ["Si", 0.5489, 0.6161, 0.8372], ["O", 0.322, 0.697, 0.6379], ["Hf", 0.2024, 0.9922, 0.6556], ["O", 0.8079, 0.1877, 0.9618], ["O", 0.9694, 0.4647, 0.9661], ["O", 0.9064, 0.6516, 0.8548], ["O", 0.6461, 0.1704, 0.6831], ["O", 0.4321, 0.0312, 0.8213], ["O", 0.9601, 0.0611, 0.7229], ["O", 0.0215, 0.0229, 0.9613], ["Hf", 0.1702, 0.1158, 0.7296], ["Si", 0.8206, 0.3397, 0.9541], ["O", 0.044, 0.5228, 0.6383], ["O", 0.8129, 0.5247, 0.7844], ["Si", 0.3193, 0.6367, 0.93], ["O", 0.3187, 0.142, 0.8714], ["O", 0.5788, 0.2519, 0.6333], ["O", 0.3014, 0.6713, 0.732], ["O", 0.7858, 0.6309, 0.6371], ["Hf", 0.989, 0.3065, 0.6579], ["O", 0.0203, 0.6006, 0.7424], ["Si", 0.8367, 0.057, 0.7442], ["O", 0.7524, 0.1237, 0.7286], ["Si", 0.0838, 0.295, 0.774], ["O", 0.7247, 0.5661, 0.703], ["O", 0.7871, 0.8101, 0.6901], ["O", 0.5557, 0.616, 0.8029], ["O", 0.2498, 0.4841, 0.6869], ["O", 0.1219, 0.3682, 0.8054], ["O", 0.4194, 0.5887, 0.9141], ["Hf", 0.2161, 0.6665, 0.7723], ["O", 0.8877, 0.7428, 0.7525], ["O", 0.1596, 0.1811, 0.9143], ["O", 0.6457, 0.8578, 0.9019], ["O", 0.1688, 0.3593, 0.634], ["O", 0.9215, 0.1645, 0.7704], ["Si", 0.1385, 0.1726, 0.9492], ["O", 0.6483, 0.7678, 0.8501], ["Hf", 0.6536, 0.6147, 0.6657], ["Si", 0.7501, 0.5541, 0.8691], ["O", 0.0487, 0.0257, 0.8598], ["O", 0.33, 0.0057, 0.9208], ["O", 0.8488, 0.2626, 0.6286], ["O", 0.6412, 0.5356, 0.843], ["O", 0.5624, 0.5437, 0.9598], ["O", 0.3892, 0.533, 0.8485], ["O", 0.502, 0.3059, 0.8105], ["Si", 0.6294, 0.1492, 0.7176], ["O", 0.8122, 0.0637, 0.6635], ["O", 0.1561, 0.5651, 0.9233], ["O", 0.3474, 0.8666, 0.7714], ["O", 0.5146, 0.4041, 0.6748], ["O", 0.1568, 0.6479, 0.8556], ["O", 0.5821, 0.0174, 0.6359], ["Si", 0.1725, 0.6714, 0.6496], ["O", 0.3819, 0.8033, 0.9204], ["O", 0.297, 0.1886, 0.9581], ["O", 0.7918, 0.0382, 0.8621], ["O", 0.499, 0.8795, 0.8588], ["O", 0.7336, 0.8918, 0.7489], ["O", 0.4684, 0.5246, 0.6381], ["Hf", 0.3936, 0.6911, 0.6954], ["Si", 0.0644, 0.7193, 0.8666], ["Hf", 0.1947, 0.4834, 0.8405], ["O", 0.5873, 0.5208, 0.752], ["Hf", 0.0285, 0.6376, 0.937], ["O", 0.6621, 0.1518, 0.9068], ["Si", 0.9444, 0.6483, 0.7672], ["Hf", 0.3078, 0.355, 0.6655], ["O", 0.1144, 0.429, 0.7535], ["Si", 0.1942, 0.0415, 0.8504], ["Hf", 0.7227, 0.7199, 0.7305]]}, "definitions": "The barrier for holes is the channel's valence edge less the insulator's, and that for electrons is the insulator's conduction edge less the channel's. By our own rule, the glass's valence edge passes over one filled level for every 20 anions, which in oxides usually puts it 0.2 to 0.7 eV under the highest, and with nitrogen can put it further. Its conduction edge passes over up to as many empty levels that are spread over fewer than ten atoms.", "run_times": ["r²SCAN and HSE06 on the channel's crystal (4 atoms): 11 s on 16 vCPUs (Intel Xeon).", "melt, quench and vibrations of the glass with PET-MAD, 6 runs (108 atoms): 848 to 2,033 s each on 4 vCPUs (AMD EPYC, Intel Xeon).", "r²SCAN relaxation of the glass in the DFT code, 6 runs (108 atoms): 125 to 521 s each on 16 vCPUs (AMD EPYC, Intel Xeon).", "levels of the glass in the DFT code, once with HSE06 and twice with dielectric-dependent PBE0, 6 runs (108 atoms): 339 to 556 s each on 16 vCPUs (AMD EPYC).", "melt and quench of the insulator on the channel with PET-MAD, 10 runs (291 atoms): 788 to 2,720 s each on 16 vCPUs (AMD EPYC, Intel Xeon).", "r²SCAN relaxation of the stack in the DFT code, 10 runs (381 atoms): 470 to 856 s each on 16 vCPUs (AMD EPYC)."]}